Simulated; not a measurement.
{"formula": "Li2IrPdN", "space_group": "P4/mmm", "property": "Bader charges", "method": {"name": "r²SCAN, with Bader's analysis of the density", "program": "our DFT code", "known_error": "In our tests on over 100 crystals, our DFT code's and VASP's mean charges of an element differed by 0.01 e in the median, and by about 0.3 e at most, in perchlorates, where our DFT code's match a calculation with all the electrons."}, "notes": ["A Bader charge is not an oxidation state: in a salt it's usually smaller, and in an alloy it also counts how the atoms share the space.", "Our own script averages the atoms' charges, and gives any maximum of the density on a bond between two like atoms of a non-metal or metalloid to those atoms.", "Electrons between the atoms, as in an electride, count as an atom's unless the density has a maximum there.", "The values leave out spin–orbit coupling."], "values": {"mean_charges_e": {"Li": 0.87, "Ir": 0.13, "Pd": -0.51, "N": -1.36}, "mean_basin_volumes_Å3": {"Li": 3.0, "Ir": 19.4, "Pd": 22.8, "N": 11.9}}, "structure": {"cell": {"a": 4.009, "c": 3.74}, "sites": [["Li", "2e", 0, 0.5, 0.5], ["Ir", "1a", 0, 0, 0], ["Pd", "1c", 0.5, 0.5, 0], ["N", "1b", 0, 0, 0.5]], "relaxed_in": "r²SCAN", "starting_structure": "a calculated one from the Alexandria database"}, "ground_state": {"method": "r²SCAN", "program": "our DFT code", "energy_above_hull_meV_per_atom": 20, "magnetic_order": "none"}, "run_times": {"this_property": ["Our DFT code, r²SCAN single point with Bader charges (5 atoms, 1,458 k-points): 13 s on 4 vCPUs (Intel Xeon)."]}}